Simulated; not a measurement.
{"formula": "MgHfZn6", "space_group": "Amm2", "property": "orbital make-up of the electronic states", "method": {"name": "r²SCAN, with Löwdin's projections of the states", "program": "our DFT code", "known_error": "In our tests on 61 crystals, our DFT code and VASP agreed within 0.05 eV on a centre and 1 point on a share nine times in ten, but another choice of orbitals often changes a share by 10 to 60% of itself, and typically moves a centre by 0.1 eV, or by 0.3 for an early metal's d and 0.7 for a metal's p."}, "notes": ["Our DFT code projects the states on free atoms' orbitals, made orthogonal by Löwdin's method, and our own script averages over energy, so counts and shares are approximate.", "A shell's centre is the mean energy of the middle 80% of its filled states, over all its element's atoms, and its marks are the means around their 10% and 90% points. Its count includes its share of the bonds, so a formally empty shell has one too.", "In our tests against measurement (in arXiv:1505.05245 and arXiv:2007.11150), r²SCAN put the d states of Zn and Cd 1.6 to 3.2 eV too high.", "Energies are from the Fermi level, and states are counted down to −17 eV. A shell may have gaps between its marks, so its centre is a mean and needn't be a level. Weight in a distant band can pull a mark far out, and the centre too.", "Densities of states are of both spins, and are converged to about 5%, except beside narrow peaks and in dips. Those at the Fermi level are averaged over about 0.1 eV, so beside a steep edge they take in its tail.", "These states are calculated without spin–orbit coupling, which would split Hf 5d."], "caution": "Some of these results are doubtful; see the notes after them.", "structure": {"cell": {"a": 4.242, "b": 6.406, "c": 9.273}, "sites": [["Mg", "2a", 0, 0, 0], ["Hf", "2b", 0.5, 0, 0.2536], ["Zn", "2a", 0, 0, 0.4465], ["Zn", "2b", 0.5, 0, 0.8028], ["Zn", "4d", 0, 0.2066, 0.7238], ["Zn", "4e", 0.5, 0.2061, 0.5309]], "relaxed_in": "r²SCAN", "starting_structure": "a calculated one from the Alexandria database"}, "values": {"filled_shells": {"Hf 5d": {"electrons_per_atom": 4.2, "centre_eV": -2.08, "lower_mark_eV": -6.1, "upper_mark_eV": -0.3}, "Zn 3d": {"electrons_per_atom": 10.0, "centre_eV": -7.66, "lower_mark_eV": -8.2, "upper_mark_eV": -7.2}}, "states_at_the_fermi_level_per_eV_per_atom": 0.31, "mean_states_per_eV_per_atom_in_ranges_from_the_fermi_level": {"−1.5 to 0 eV": 0.37, "−0.3 to 0 eV": 0.34, "0 to 0.3 eV": 0.29, "0 to 1.5 eV": 0.3}, "shares_at_the_fermi_level_percent": {"Hf 5d": 46, "Zn 3d": 2, "the rest": 52}, "states_at_the_fermi_level_per_eV_per_atom_of_its_element": {"Hf 5d": 1.11, "Zn 3d": 0.009}}, "ground_state": {"method": "r²SCAN", "program": "our DFT code", "energy_above_hull_meV_per_atom": 51, "magnetic_order": "none"}, "notes_on_the_results": {"notes": ["Within 1.5 eV of the Fermi level the density of states, per eV and atom and averaged over about 0.1 eV, is highest (0.47) at −1.10 eV. Within 1.5 eV of the Fermi level it is lowest (0.27) at +0.85 eV.", "The rest of the states lies in shells that aren't named, such as most elements' outer s, or in no orbital, as between the atoms. At the Fermi level it is so large that the named shells are a poor description. Most metals' empty p shells aren't projected on, so their neighbours' counts and shares take in part of that weight."]}, "run_times": {"this_property": ["Our DFT code, r²SCAN single point with density of states (8 atoms, 441 k-points, 2,704-point k-mesh for the density of states): 39 s on 16 vCPUs (AMD EPYC)."]}}